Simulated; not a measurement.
{"formula": "Sc2ZrPd3", "space_group": "P4/mmm", "property": "Bader charges", "method": {"name": "r²SCAN, with Bader's analysis of the density", "program": "our DFT code", "known_error": "In our tests on over 100 crystals, our DFT code's and VASP's mean charges of an element differed by 0.01 e in the median, and by about 0.3 e at most, in perchlorates, where our DFT code's match a calculation with all the electrons."}, "notes": ["A Bader charge is not an oxidation state: in a salt it's usually smaller, and in an alloy it also counts how the atoms share the space.", "Our own script averages the atoms' charges, and gives any maximum of the density on a bond between two like atoms of a non-metal or metalloid to those atoms.", "Electrons between the atoms, as in an electride, count as an atom's unless the density has a maximum there."], "caution": "The crystal's structure or ground state is in some doubt; see the notes after the results.", "structure": {"cell": {"a": 3.255, "c": 10.229}, "sites": [["Sc", "2g", 0, 0, 0.3368], ["Zr", "1a", 0, 0, 0], ["Pd", "1d", 0.5, 0.5, 0.5], ["Pd", "2h", 0.5, 0.5, 0.1804]], "relaxed_in": "r²SCAN", "starting_structure": "a calculated one from the Alexandria database"}, "values": {"mean_charges_e": {"Sc": 1.59, "Zr": 1.45, "Pd": -1.55}, "mean_basin_volumes_Å3": {"Sc": 10.7, "Zr": 15.4, "Pd": 23.9}}, "ground_state": {"method": "r²SCAN", "program": "our DFT code", "energy_above_hull_meV_per_atom": 36, "magnetic_order": "antiferromagnetic", "kind_of_order_is_decided_in_this_method": false}, "notes_on_the_results": {"notes": ["The remaining notes are on the crystal's structure and ground state.", "The magnetic order is undecided, since the lowest states are too close to rank with confidence. DFT often gives a metal weak moments that the real one lacks, so this one's may not be real."]}, "run_times": {"this_property": ["Our DFT code, r²SCAN single point with Bader charges (12 atoms, 484 k-points, spin-polarised): 34 s on 16 vCPUs (Intel Xeon)."]}}